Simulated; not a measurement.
{"formula": "FeTiWO6", "space_group": "P4_2nm", "property": "altermagnetism and spin splitting", "method": {"name": "r²SCAN+U (U = 2.5 eV on Fe, 1.4 eV on Ti and 3 eV on W)", "program": "dft", "known_error": "Its classing of a given order agreed with a second analysis for all 137 antiferromagnets in our tests, so it is as sure as the calculated order and structure."}, "notes": ["These values belong to the calculated collinear order, which may well not be the real one, and another order would have others.", "In the calculated order, spins are opposed in half of the Fe–Fe pairs at 4.69 Å and in half at 5.58 Å. The real crystal's pattern can be another.", "The values leave out spin–orbit coupling.", "The remaining notes are on the crystal's structure and ground state.", "In our tests on oxides, the gap in r²SCAN with a U missed measured ones by 0.5 eV on average, and was about as often too wide as too narrow.", "r²SCAN+U can choose the wrong magnetic order, or give one to a crystal that really has none."], "structure": {"cell": {"a": 4.691, "c": 8.964}, "sites": [["Fe", "2a", 0, 0, 0], ["Ti", "2a", 0, 0, 0.3294], ["W", "2a", 0, 0, 0.6687], ["O", "4c", 0.1867, 0.1867, 0.5022], ["O", "4c", 0.2066, 0.2066, 0.8152], ["O", "4c", 0.2109, 0.2109, 0.1779]], "relaxed_in": "r²SCAN+U (U = 2.5 eV on Fe, 1.4 eV on Ti and 3 eV on W)", "starting_structure": "a calculated one from the Alexandria database"}, "values": {"is_altermagnet": false, "largest_spin_moment_within_a_sphere_μB": 3.47, "best_other_order_less_best_altermagnet_meV_per_magnetic_atom": -4.2}, "ground_state": {"method": "r²SCAN+U", "program": "dft", "energy_above_hull_meV_per_atom": 33, "magnetic_order": "antiferromagnetic"}, "notes_on_the_results": {"notes": ["It isn't an altermagnet, since a translation takes one spin's atoms to the other's, which makes the two spins' bands the same at every k-point. Of the orders that were searched, the best altermagnet lies 4.2 meV per Fe higher."]}}